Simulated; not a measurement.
{"formula": "Rh3PtZn4", "space_group": "R-3m", "property": "orbital make-up of the electronic states", "method": {"name": "r²SCAN, with Löwdin's projections of the states", "program": "our DFT code", "known_error": "In our tests on 61 crystals, our DFT code and VASP agreed within 0.05 eV on a centre and 1 point on a share nine times in ten, but another choice of orbitals often changes a share by 10 to 60% of itself, and typically moves a centre by 0.1 eV, or by 0.3 for an early metal's d and 0.7 for a metal's p."}, "notes": ["Our DFT code projects the states on free atoms' orbitals, made orthogonal by Löwdin's method, and our own script averages over energy, so counts and shares are approximate.", "A shell's centre is the mean energy of the middle 80% of its filled states, over all its element's atoms, and its marks are the means around their 10% and 90% points. Its count includes its share of the bonds, so a formally empty shell has one too.", "In our tests against measurement (in arXiv:1505.05245 and arXiv:2007.11150), r²SCAN put the d states of Zn and Cd 1.6 to 3.2 eV too high.", "Energies are from the Fermi level, and states are counted down to −12 eV, or −17 for Zn 3d. A shell may have gaps between its marks, so its centre is a mean and needn't be a level. Weight in a distant band can pull a mark far out, and the centre too.", "Densities of states are of both spins, and are converged to about 5%, except beside narrow peaks and in dips. Those at the Fermi level are averaged over about 0.1 eV, so beside a steep edge they take in its tail.", "The rest of the states lies in shells that aren't named, such as most elements' outer s, or in no orbital, as between the atoms. Most metals' empty p shells aren't projected on, so their neighbours' counts and shares take in part of that weight.", "These states are calculated without spin–orbit coupling, which would split Pt 5d."], "values": {"filled_shells": {"Rh 4d": {"electrons_per_atom": 8.7, "centre_eV": -1.97, "lower_mark_eV": -4.8, "upper_mark_eV": -0.6}, "Pt 5d": {"electrons_per_atom": 9.3, "centre_eV": -3.22, "lower_mark_eV": -6.0, "upper_mark_eV": -1.2}, "Zn 3d": {"electrons_per_atom": 10.0, "centre_eV": -6.84, "lower_mark_eV": -7.3, "upper_mark_eV": -5.8}}, "states_at_the_fermi_level_per_eV_per_atom": 0.37, "mean_states_per_eV_per_atom_in_ranges_from_the_fermi_level": {"−1.5 to 0 eV": 1.13, "−0.3 to 0 eV": 0.41, "0 to 0.3 eV": 0.35, "0 to 1.5 eV": 0.22}, "shares_at_the_fermi_level_percent": {"Rh 4d": 66, "Pt 5d": 8, "Zn 3d": 2, "the rest": 24}, "states_at_the_fermi_level_per_eV_per_atom_of_its_element": {"Rh 4d": 0.66, "Pt 5d": 0.23, "Zn 3d": 0.016}}, "structure": {"cell": {"a": 4.237, "c": 20.781}, "sites": [["Rh", "3a", 0, 0, 0], ["Rh", "6c", 0, 0, 0.2493], ["Pt", "3b", 0, 0, 0.5], ["Zn", "6c", 0, 0, 0.1237], ["Zn", "6c", 0, 0, 0.3738]], "relaxed_in": "r²SCAN", "starting_structure": "a guess, made by putting other elements into another crystal's structure, and relaxing or resizing it with learned potentials"}, "ground_state": {"method": "r²SCAN", "program": "our DFT code", "energy_above_hull_meV_per_atom": 0, "magnetic_order": "none"}, "notes_on_the_results": {"notes": ["Within 1.5 eV of the Fermi level the density of states, per eV and atom and averaged over about 0.1 eV, is highest (1.69) at −0.75 eV. Within 1.5 eV of the Fermi level it is lowest (0.13) at +0.80 eV."]}, "run_times": {"this_property": ["Our DFT code, r²SCAN single point with density of states (8 atoms, 10×10×10 k-mesh, 18×18×18 k-mesh for the density of states): 24 s on 16 vCPUs (AMD EPYC)."]}}